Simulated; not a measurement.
{"title": "Diffusion of Mg through Ta₂N, by Ta vacancies", "series": ["Guests in Ta₂N, on the Ta site", "Mg in conducting nitrides, on a metal's site"], "method": "Plane-wave PAW DFT in our DFT code, in a neutral periodic cell of the ideal crystal, of fixed size, at 0 K, with no zero-point energy or spin–orbit coupling. The learned potential PET-OMat-S 1.0 proposed starting structures, and gives none of the values. r²SCAN relaxed them with quicker settings: a 2×2×2 k-mesh, a smearing of 0.2 eV, coarser grids, larger cores for a host's late metals, and plane waves that fade out around 390 eV. r²SCAN's energies are single points at those structures, on a 6×6×6 mesh (interpolated from a coarser one) with that cutoff at 510 eV and a search for lower electronic and magnetic states, and are extrapolated from a smearing of 0.1 eV to none. PBEsol, RPBE and optB86b-vdW gave single points on the coarse mesh, with spin only where r²SCAN has moments and with those structures stretched to each one's own lattice, and take r²SCAN's correction for the mesh. Tantalum has 13 valence electrons.", "search": "The potential found 26 forms and tried 94 paths between them. r²SCAN then made 22 relaxations, screened the saddles that could matter by single points, and made 22 climbing-image elastic bands, from bent starts. No saddle's vibrations were calculated. The search allows one vacancy, within 5.5 Å of the guest, and at most one host atom on a wrong site, so it leaves out clusters of vacancies. This is diffusion through the perfect lattice, while in a real film grain boundaries are often much faster.", "definitions": "The migration barrier is the highest saddle of the lowest path found on which the guest can travel without end, over the defect's lowest form. The pair has to travel as a whole, so the vacancy must also get round the guest, or leave it and come back. A binding energy is positive where the two attract. The activation energies are the highest saddle over the lone guest on its site, with and without the cost of making the vacancy, and hold at low temperature while few guests are paired. But where a vacancy costs less than the binding energy, most guests on these sites are paired in equilibrium, so the one with equilibrium vacancies counts from the pair, and equals the migration barrier. Clusters aren't allowed for. A guest that prefers another sort of site has to pay that difference too. A removed host atom goes to a reservoir at either of two limits. Each is where the host meets that pure element (body-centred cubic Ta; N₂ gas) or, if that comes first, where the other element's vacancies cost nothing. Each method has its own limits, which are named as in r²SCAN. These are outer bounds, which ignore antisites, the host's other compounds and any that the guest would form. A relaxation volume is by how much the defect would swell the crystal at a fixed shape (which the bulk modulus also assumes), and directions are on the conventional cell's three axes.", "known_errors": "Against measurements, the main method's activation energies with equilibrium vacancies, taken at a pure element's chemical potential or midway between the two and not at these records' narrower limits, were 51% off on average (2.25 eV, and at worst 101% too high, for Mo in MoSi₂) for 10 cases in TiC, ZrC, NbC, NiAl, MoSi₂, TiSi₂, CoSi₂ and TiN, and 9 were too high. That misses our mark for the values. The other functionals erred alike. The cell's size and the search's limits explain a part. The rest, which wasn't tested, is probably that real samples are off stoichiometry, and diffuse by clusters of defects or along boundaries. So diffusion in a real film may be many decades faster. The barrier wasn't checked apart from the other terms. In tests, a final mesh 1.6 times as dense moved 9 barriers by 0.01 eV on average (0.4% of their size, and 0.03 eV at most), and 21 vacancies' formation energies by 0.03 eV on average (1.4% of their size, and 0.13 eV at most). Cells of twice the size moved 14 barriers by 0.09 eV on average (3.0% of their size, and 0.39 eV at most), and 12 vacancies' formation energies by 0.07 eV on average (2.3% of their size, and 0.29 eV at most). VASP in our DFT code's place moved 7 barriers by 0.01 eV on average (0.3% of their size, and 0.02 eV at most), and 4 vacancies' formation energies by 0.01 eV on average (0.3% of their size, and 0.02 eV at most). The search can miss a lower path or form. Of 53 routes that a test searched again, twice as hard and with other potentials, 4 ended with a saddle or a resting form over 0.1 eV lower, and 2 with one that much higher, by up to 23% of the barrier. Binding energies are less sure in proportion. The denser mesh moved 7 of them by 0.03 eV on average (9% of their size, and 0.06 eV at most), and the larger cells moved 10 by 0.04 eV (10%, and 0.14 eV at most).", "host": {"name": "Ta₂N", "structure": "ε-Fe₂N type, a hexagonal metal with half its octahedral holes filled", "space_group": "P-31m (162)", "r²SCAN lattice constants, Å": [5.29, 5.29, 4.931], "r²SCAN bulk modulus, GPa": 298, "supercell": "108 sites, at least 11.67 Å from their images", "formation energy, eV per atom": {"r²SCAN": -1.03, "PBEsol": -1.06, "RPBE": -0.78, "optB86b-vdW": -1.03}, "r²SCAN mean Bader charges, e": {"Ta": 0.93, "N": -1.86}, "r²SCAN chemical potentials, in eV from the pure elements'": {"Ta-rich": {"Ta": 0.0, "N": -3.09}, "N-rich": {"Ta": -1.54, "N": 0.0}}}, "values": {"migration barrier, eV": {"r²SCAN": 3.81, "PBEsol": 3.86, "RPBE": 3.61, "optB86b-vdW": 3.71}, "vacancy's formation energy, eV": {"against pure Ta": {"r²SCAN": 2.55, "PBEsol": 2.77, "RPBE": 2.24, "optB86b-vdW": 2.67}, "Ta-rich": {"r²SCAN": 2.55, "PBEsol": 2.77, "RPBE": 2.24, "optB86b-vdW": 2.67}, "N-rich": {"r²SCAN": 1.0, "PBEsol": 1.18, "RPBE": 1.06, "optB86b-vdW": 1.12}}, "activation energy with equilibrium vacancies, eV": {"Ta-rich": {"r²SCAN": 6.36, "PBEsol": 6.58, "RPBE": 5.84, "optB86b-vdW": 6.35}, "N-rich": {"r²SCAN": 4.81, "PBEsol": 5.0, "RPBE": 4.66, "optB86b-vdW": 4.8}}, "binding energy of the lowest pair, eV": {"r²SCAN": 0.0, "PBEsol": 0.05, "RPBE": 0.01, "optB86b-vdW": 0.03}, "activation energy at a fixed concentration of vacancies, eV": {"r²SCAN": 3.81, "PBEsol": 3.81, "RPBE": 3.6, "optB86b-vdW": 3.68}, "r²SCAN binding energy of a pair 4.93 Å apart, eV": -0.02, "the path's highest hop that moves the guest": {"in which": "the guest moves 3.06 Å", "its top over the lowest pair, eV": {"r²SCAN": 1.76, "PBEsol": 1.57, "RPBE": 1.5, "optB86b-vdW": 1.56}}, "directions": "That barrier is for travel within the (0 0 1) plane or any equivalent. A vacancy that goes further than 5.5 Å from the guest wasn't tried, and might open more directions at that barrier.", "migration barrier in all three dimensions (an upper bound), eV": {"r²SCAN": 4.34, "PBEsol": 4.37, "RPBE": 4.16, "optB86b-vdW": 4.21}, "agreement": "r²SCAN, PBEsol, RPBE and optB86b-vdW put the migration barrier from 3.61 to 3.86 eV, a spread of 7% of r²SCAN's value."}, "rates": {"about": "Each is log₁₀ of a rate in s⁻¹, as ν exp(−E/kT) with that functional's energy. ν is 3.4 THz, the frequency in a sine-shaped well of the limiting hop's r²SCAN height, length and mass. That leaves out the entropy and the number of equivalent hops, which can add two or more decades, and an error of 0.1 eV is 0.75 decades at 400 °C.", "one pair's passages over the highest saddle": {"100 °C": {"r²SCAN": -38.9, "PBEsol": -39.6, "RPBE": -36.3, "optB86b-vdW": -37.6}, "400 °C": {"r²SCAN": -16.0, "PBEsol": -16.4, "RPBE": -14.5, "optB86b-vdW": -15.3}, "800 °C": {"r²SCAN": -5.4, "PBEsol": -5.6, "RPBE": -4.4, "optB86b-vdW": -4.9}}}, "the lowest form, in r²SCAN": {"form": "The guest is on a site of Ta, 0.03 Å from its centre. Empty site: Ta (3.0 Å from the guest).", "guest's nearest atoms' distances, Å": {"N": [2.17, 2.18, 2.18]}, "guest's Bader charge, e": 1.61, "guest's Bader volume, Å³": 5.5, "guest's moment, μB": 0.0, "relaxation volume, Å³": -4.4, "atoms around the guest (x y z from it, Å)": "N 1.74 0.00 1.30; N -0.90 -1.55 -1.24; N -0.90 1.55 -1.24; Ta -1.76 0.00 -2.44; Ta 2.62 -1.52 0.06; Ta 2.62 1.53 0.06; Ta 0.84 -1.54 2.47; Ta 0.84 1.54 2.47; Ta -2.63 1.51 0.06; Ta -2.64 -1.51 0.06; Ta -0.02 -3.04 0.02; Ta -0.02 3.04 0.02; Ta 0.85 1.54 -2.49; Ta 0.85 -1.54 -2.49"}, "the highest saddle, in r²SCAN": {"on a hop in which": "an atom of Ta moves 2.99 Å", "that atom's nearest atoms' distances, Å": {"N": [2.01, 2.49, 2.61], "Ta": [2.59]}, "guest's nearest atoms' distances, Å": {"N": [2.19, 2.22, 2.22]}, "guest's Bader charge, e": 1.65, "guest's Bader volume, Å³": 4.9, "guest's moment, μB": 0.0, "relaxation volume, Å³": -0.6, "atoms around the guest (x y z from it, Å)": "N -0.88 -1.57 -1.25; N -0.89 1.59 -1.26; N 1.84 0.00 1.25; Ta 0.89 1.54 2.38; Ta 0.88 -1.44 2.45; Ta -2.61 -1.52 -0.01; Ta 2.61 -1.54 -0.01; Ta -1.79 0.03 -2.45; Ta -2.61 1.56 -0.01; Ta -1.79 0.03 2.46; Ta 0.84 -1.51 -2.51; Ta 2.66 1.55 0.01; Ta 0.84 1.57 -2.52; Ta 0.01 3.09 -0.03; Ta 0.04 -3.09 0.01"}, "path": {"about": "Energies here are r²SCAN's with the quicker settings, over form A, which is the lowest with the final ones. These hops can be repeated without end, and each round advances the guest by 4.58 Å along [2 1 0] on average.", "forms": {"A": {"energy, eV": 0.0, "form": "The guest is on a site of Ta, 0.03 Å from its centre. Empty site: Ta (3.0 Å from the guest)."}, "B": {"energy, eV": 0.16, "form": "The guest is on a site of Ta, 0.04 Å from its centre. Empty site: Ta (3.0 Å from the guest)."}, "C": {"energy, eV": 0.16, "form": "The guest is on a site of Ta, 0.08 Å from its centre. Empty site: Ta (3.0 Å from the guest)."}, "D": {"energy, eV": 0.05, "form": "The guest is on a site of Ta, 0.0 Å from its centre. Empty site: Ta (5.3 Å from the guest)."}, "E": {"energy, eV": 0.1, "form": "The guest is on a site of Ta, 0.02 Å from its centre. Empty site: Ta (5.3 Å from the guest)."}, "F": {"energy, eV": 0.19, "form": "The guest is on a site of Ta, 0.03 Å from its centre. Empty site: Ta (4.3 Å from the guest)."}}, "hops": [{"from": "A", "to": "B", "in which": "an atom of Ta moves 2.95 Å", "top, eV": 3.36}, {"from": "B", "to": "C", "in which": "the guest moves 2.95 Å", "top, eV": 1.68}, {"from": "C", "to": "D", "in which": "an atom of Ta moves 2.85 Å", "top, eV": 3.36}, {"from": "D", "to": "E", "in which": "an atom of Ta moves 2.99 Å", "top, eV": 3.83}, {"from": "E", "to": "F", "in which": "an atom of Ta moves 3.01 Å", "top, eV": 3.76}, {"from": "F", "to": "E", "in which": "an atom of Ta moves 3.01 Å", "top, eV": 3.76}, {"from": "E", "to": "D", "in which": "an atom of Ta moves 2.99 Å", "top, eV": 3.83}, {"from": "D", "to": "C", "in which": "an atom of Ta moves 2.85 Å", "top, eV": 3.36}, {"from": "C", "to": "B", "in which": "the guest moves 2.95 Å", "top, eV": 1.68}, {"from": "B", "to": "A", "in which": "an atom of Ta moves 2.95 Å", "top, eV": 3.36}, {"from": "A", "to": "A", "in which": "the guest moves 3.06 Å", "top, eV": 1.75}]}, "run_times": ["r²SCAN relaxation of the perfect supercell, in our DFT code (108 atoms): 62 s on 16 vCPUs (AMD EPYC).", "r²SCAN single points at the full cutoff, on the fine mesh with a search for lower electronic states, and on the coarse mesh, in our DFT code, 12 runs (107 to 108 atoms): 356 to 1,433 s each on 32 vCPUs (AMD EPYC, AMD EPYC 9755, Intel Xeon).", "single points in PBEsol, RPBE, optB86b-vdW, in our DFT code, 4 runs (107 to 108 atoms): 112 to 1,804 s each on 8 vCPUs (AMD EPYC, AMD EPYC 9755, Intel Xeon).", "relaxations of a reference crystal or molecule in each functional, in our DFT code, 8 runs (1 to 9 atoms): 5 to 60 s each on 8 vCPUs (AMD EPYC).", "a search for forms and paths with the learned potential PET-OMat-S 1.0, which only proposes structures (107 atoms): 478 s on 8 vCPUs (Intel Xeon).", "a stretch of the search for the lowest path, which is many r²SCAN relaxations and elastic bands, in our DFT code, 5 runs (107 atoms): 224 to 3,203 s each on 16 vCPUs (AMD EPYC, Intel Xeon).", "a search for single sites' forms with the learned potential PET-OMat-S 1.0, which only proposes structures, 2 runs (107 to 108 atoms): 47 to 506 s each on 4 vCPUs (AMD EPYC, Intel Xeon).", "r²SCAN relaxations of one site, in our DFT code, 2 runs (107 to 108 atoms): 101 to 264 s each on 8 vCPUs (AMD EPYC)."]}